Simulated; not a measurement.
{"formula": "Fr2TlSbBr6", "space_group": "Fm-3m", "property": "Mössbauer parameters", "of": {"nucleus": "121Sb"}, "method": {"name": "r²SCAN+rVV10", "program": "dft", "known_error": "In our tests its isomer shifts missed 16 measured ones by 0.5 mm/s on average, and its quadrupole couplings missed 83 measured ones of various elements, three of them Sb's, by 10% in the median."}, "notes": ["The parameters are for atoms at rest. Velocities are for the γ ray of 37.13 keV.", "The isomer shift is against InSb, from the density at the nucleus by a straight line that is fitted to the measured shifts of 16 sites. In our tests that line put InSb itself at +0.47 mm/s, and not at zero. How well it ranks similar crystals hasn't been tested.", "The values leave out spin–orbit coupling.", "The remaining notes are on the crystal's structure and ground state.", "Nearly all the compounds of Fr from which the hull is built are copies of like elements' compounds, so a missing competing phase is likelier than usual.", "Without spin–orbit coupling, the gap in r²SCAN+rVV10 of a halide of Tl or Pb is typically about 10% too narrow.", "With spin–orbit coupling a gap in r²SCAN+rVV10 is usually too narrow, so it needn't be nearer the real one than the gap without."], "structure": {"cell": {"a": 11.704}, "sites": [["Fr", "8c", 0.25, 0.25, 0.25], ["Tl", "4a", 0, 0, 0], ["Sb", "4b", 0.5, 0.5, 0.5], ["Br", "24e", 0.2621, 0, 0]], "relaxed_in": "r²SCAN+rVV10", "starting_structure": "a guess, made by putting other elements into another crystal's structure, with its cell estimated from like compounds, by learned potentials and a fit to DFT's volumes"}, "values": {"sites": {"Sb": {"isomer_shift_mm_per_s": -9.34, "quadrupole_coupling_mm_per_s": 0}}}, "ground_state": {"method": "r²SCAN+rVV10", "program": "dft", "energy_above_hull_meV_per_atom": 29, "magnetic_order": "none"}, "notes_on_the_results": {"notes": ["By Löwdin's projections, Sb's valence shell holds 1.95 s and 2.18 p electrons. These counts move charge from anions to cations, so they compare only between sites with like neighbours, and to about 0.03 electron. In a few test crystals an s electron was worth about −19 mm/s of shift, and a p electron +1."]}, "run_times": {"this_property": ["r²SCAN+rVV10 single point with electric field gradients (10 atoms, 5×5×5 k-mesh): 42 s on 4 vCPUs (Intel Xeon).", "r²SCAN+rVV10 single point (10 atoms, 5×5×5 k-mesh): 48 s on 4 vCPUs (Intel Xeon).", "Together these used 6.0 vCPU-minutes."]}}